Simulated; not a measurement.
{"formula": "CrTe2F", "space_group": "R-3m", "property": "magnetic moments under pressure", "method": {"name": "r²SCAN+rVV10, from cells of slightly less and more volume with the shape and atoms relaxed, at 0 K", "program": "dft", "known_error": "In our tests of r²SCAN on three strongly magnetic metals, the net moment's fall with pressure was within 12% of the measured one in two of them, but three times too small in YFe₂, and in 29 crystals whose d ln m/d ln V was 1 or more, another meta-GGA found no magnetic order in half, and typically differed by a factor of two in the rest."}, "notes": ["The values leave out spin–orbit coupling.", "The remaining notes are on the crystal's structure and ground state.", "r²SCAN+rVV10 can give a metal moments that are too large, or that the real one lacks, and can choose the wrong order."], "caution": "Some of these results are doubtful; see the notes after them.", "structure": {"cell": {"a": 4.084, "c": 21.58}, "sites": [["Cr", "3a", 0, 0, 0], ["Te", "6c", 0, 0, 0.395], ["F", "3b", 0, 0, 0.5]], "relaxed_in": "r²SCAN+rVV10", "starting_structure": "a calculated one from the Alexandria database"}, "values": {"log_moment_slope_with_log_volume": 0.81, "hydrostatic_bulk_modulus_GPa": 44.8}, "ground_state": {"method": "r²SCAN+rVV10", "program": "dft", "energy_above_hull_meV_per_atom": 596, "magnetic_order": "ferromagnetic"}, "notes_on_the_results": {"notes": ["With 2% less and more volume (steps of 0.02 in ln V), and the shape and atoms relaxed, in the same magnetic order, the pressure changes by +0.91 and −0.88 GPa, which is a bulk modulus of 44.8 GPa. Each 1% of volume changes a by 0.46% and c by 0.08%.", "The integral of the spin density's size, which is 0.98 μB per atom, changes by −1.61% when squeezed and by +1.63% when stretched, so d ln m/d ln V is 0.81. The net moment changes by −0.035 and +0.017 μB per formula unit.", "In this method a strain lowers the structure's energy, so it is mechanically unstable, and these results are for it with its symmetry kept."]}, "run_times": {"this_property": ["r²SCAN+rVV10 relaxation in a fixed cell, 7 runs (4 atoms, 2,048 k-points, spin-polarised): from 17 s (2 steps) to 28 s (3 steps) on 16 vCPUs, summing to 2.4 min."]}}